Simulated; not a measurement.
{"material": "amorphous Si₄₄H₂₄C₂₀N₁₂ at 2.240 g/cm³", "family": "covalent amorphous films", "design": {"base": "Si", "second": "C", "second_percent": 20, "third": "H", "third_percent": 24, "fourth": "N", "fourth_percent": 12, "packing": 92}, "nominal_atomic_percent": {"C": 20.0, "H": 24.0, "N": 12.0, "Si": 44.0}, "method": "One cell of this glass, which learned potentials quenched from the melt and DFT then relaxed. One cell's values scatter about the glass's. Springs hindered gas molecules from forming while it was hot, and where there is Si they also hinder any O from bonding to C or H. The density is an input. So fast a quench leaves far more dangling bonds than a real film has, and the composition may really crystallise or unmix. VASP then calculated the cells in r²SCAN+rVV10 at one k-point, without spin. A cell counts as relaxed if no force is over 0.15 eV/Å. A learned potential proposes how the ions follow a strain or a field, and directions in which it slides are pinned. That can leave one cell's modulus a fifth too high. The moduli are Voigt's averages, an upper bound. Neighbours are counted within 0.4 Å of the sum of their covalent radii but not across four-membered rings, and their means are over the atoms other than hydrogen. The mean bond length averages each kind of bond's median, and leaves out bonds to hydrogen. The formation energy is from the elements' crystals and molecules, whose runs had their own cutoff and k-meshes, with no correction. The electrons' responses are plain r²SCAN's. The spectrum is of independent electrons on a finer mesh, with the empty bands raised by HSE06's shift. The index is at 633 nm, from ε∞ in a finite field, with that spectrum's dispersion. A defect's absorption can pull a cell's index below √ε∞.", "check_against_measurements": {"summary": "Against measurements on deposited films, at their measured densities, this method's mean error, and its root-mean-square error in a change, were: Young's modulus 15% high and 31% (9 cases, and 4 with no value); index 31% high and 76% (10 cases, and 7 with no value); dielectric constant κ 4% low and 23% (13 cases, and 1 with no value). Over amorphous materials of all sorts, they were 1% high and 2% for 50 bond lengths, and 1% high and 13% for 53 coordination numbers. The index did no better than predicting no change. No formation energy or thermal conductivity was compared.", "properties": {"Young's modulus": {"bar": "missed, with an error in a change of 31%, against a bar of 22% and 143% for predicting no change", "least_change_taken_as_resolved": "37%"}, "dielectric constant κ": {"bar": "missed, with an error in a change of 23%, against a bar of 15% and 40% for predicting no change", "least_change_taken_as_resolved": "27%"}, "mean bond length": {"bar": "missed, with an error in a change of 2.7% among films, against a bar of 2% and 22% for predicting no change", "least_change_taken_as_resolved": "4%"}, "mean coordination number": {"bar": "missed, with an error in a change of 13% (15% among films), against a bar of 10% and 69% for predicting no change", "least_change_taken_as_resolved": "17%"}}, "failed": {"refractive index": "an error in a change of 76%, against a bar of 3.5% and 18% for predicting no change"}}, "atoms_in_the_cell": {"C": 24, "H": 30, "N": 14, "Si": 54}, "density_g_per_cm3": 2.24, "youngs_modulus_gpa": 114.508, "mean_coordination": 3.783, "mean_bond_length_angstrom": 1.998, "formation_energy_ev_per_atom": -0.092, "pressure_gpa": 0.271, "bulk_modulus_gpa": 73.932, "shear_modulus_gpa": 46.103, "failures": [], "structure_from_the_learned_potential": {"cubic_cell_side_angstrom": 11.462, "positions_angstrom": {"C": [[0.654, 0.877, 8.419], [2.296, 9.9, 9.461], [5.105, 10.665, 9.897], [8.428, 7.089, 1.505], [8.77, 5.824, 1.14], [3.05, 0.323, 6.131], [0.05, 6.673, 2.0], [3.029, 1.476, 10.438], [11.409, 2.234, 11.003], [11.08, 7.331, 3.29], [3.564, 0.418, 7.6], [0.95, 9.55, 1.795], [8.057, 7.906, 4.438], [8.675, 8.465, 5.717], [7.78, 0.073, 3.224], [5.666, 1.062, 0.849], [8.25, 9.984, 0.458], [11.077, 10.616, 10.62], [6.815, 2.213, 9.448], [8.611, 0.426, 4.462], [6.64, 0.24, 7.257], [11.393, 8.528, 8.013], [11.042, 7.012, 8.354], [3.24, 10.805, 3.416]], "H": [[5.413, 2.027, 4.701], [7.908, 8.87, 6.38], [6.286, 8.867, 1.792], [5.846, 2.131, 0.774], [2.598, 9.434, 8.505], [11.358, 6.329, 7.561], [7.225, 8.55, 4.127], [6.514, 11.46, 6.202], [3.594, 0.371, 3.544], [6.317, 1.361, 9.911], [9.196, 7.684, 6.273], [7.565, 11.238, 7.607], [7.603, 6.932, 4.631], [6.994, 10.815, 3.477], [9.376, 9.276, 5.514], [8.029, 0.373, 5.375], [3.973, 0.374, 5.529], [7.725, 7.218, 8.196], [9.451, 11.206, 4.6], [8.81, 9.69, 9.275], [9.953, 6.907, 8.405], [10.442, 9.026, 7.783], [4.157, 10.208, 3.337], [0.363, 0.165, 7.634], [7.263, 0.952, 2.84], [6.597, 0.534, 0.636], [5.414, 0.836, 1.884], [3.899, 2.255, 1.865], [6.286, 3.108, 9.768], [6.102, 10.39, 10.271]], "N": [[1.435, 0.549, 1.233], [0.739, 9.717, 4.921], [0.762, 3.866, 8.717], [11.041, 5.203, 10.929], [3.605, 10.453, 0.552], [9.218, 0.755, 9.859], [9.816, 9.581, 2.907], [10.14, 0.549, 1.515], [8.554, 2.791, 0.359], [10.692, 3.642, 1.837], [4.116, 7.857, 10.817], [0.232, 7.993, 10.815], [9.443, 3.503, 9.357], [1.981, 6.103, 9.968]], "Si": [[3.802, 3.15, 9.735], [3.104, 5.703, 7.018], [7.646, 4.288, 0.775], [5.105, 10.865, 8.043], [2.364, 0.315, 9.022], [0.955, 7.869, 0.945], [2.822, 3.279, 1.8], [9.166, 10.508, 10.473], [0.053, 11.021, 0.917], [4.363, 0.359, 11.208], [10.241, 4.837, 5.117], [0.009, 9.203, 3.35], [6.243, 7.357, 8.332], [10.134, 2.234, 0.949], [5.547, 4.792, 10.99], [8.954, 3.789, 7.759], [1.692, 1.932, 0.243], [5.328, 5.262, 7.889], [5.398, 6.461, 2.45], [2.201, 5.392, 4.801], [6.989, 4.12, 6.685], [3.758, 9.515, 10.565], [3.249, 8.228, 6.098], [3.954, 5.22, 1.165], [8.479, 2.265, 10.145], [9.28, 7.915, 3.014], [4.873, 3.278, 4.055], [6.493, 2.039, 7.624], [3.952, 6.857, 4.269], [11.052, 3.746, 10.01], [2.521, 2.177, 5.949], [6.536, 4.442, 2.879], [4.857, 5.096, 5.469], [5.273, 8.869, 6.912], [0.808, 2.523, 7.554], [2.832, 6.793, 11.362], [8.923, 10.782, 1.956], [0.292, 6.51, 10.017], [9.296, 2.152, 4.447], [4.178, 2.274, 7.601], [2.279, 4.714, 8.999], [10.382, 2.855, 6.338], [5.758, 7.244, 10.652], [8.061, 4.158, 4.602], [11.031, 3.347, 3.503], [10.615, 5.294, 1.178], [1.913, 3.252, 3.946], [0.539, 9.309, 9.728], [10.966, 0.81, 9.872], [7.264, 8.452, 0.741], [0.794, 8.449, 6.249], [2.425, 10.302, 5.05], [2.42, 10.673, 1.76], [0.181, 6.609, 4.919]]}}, "structure_relaxed_by_dft": {"cubic_cell_side_angstrom": 11.462, "positions_angstrom": {"C": [[0.684, 0.921, 8.448], [2.309, 9.922, 9.485], [5.113, 10.637, 9.887], [8.45, 7.13, 1.489], [8.783, 5.832, 1.16], [3.045, 0.332, 6.179], [0.085, 6.679, 2.016], [3.093, 1.521, 10.472], [0.001, 2.261, 11.05], [11.124, 7.336, 3.318], [3.571, 0.461, 7.637], [0.972, 9.573, 1.816], [8.137, 7.86, 4.438], [8.769, 8.458, 5.696], [7.797, 0.048, 3.259], [5.696, 1.046, 0.906], [8.255, 10.002, 0.436], [11.118, 10.643, 10.649], [6.802, 2.014, 9.589], [8.655, 0.341, 4.499], [6.625, 0.21, 7.269], [11.385, 8.545, 8.058], [11.055, 7.017, 8.381], [3.241, 10.764, 3.486]], "H": [[4.885, 1.995, 4.245], [8.01, 8.916, 6.339], [6.171, 8.815, 1.587], [5.882, 2.119, 0.841], [2.617, 9.481, 8.516], [11.438, 6.334, 7.611], [7.268, 8.465, 4.134], [6.479, 0.059, 6.196], [3.682, 0.302, 3.609], [6.593, 0.987, 9.907], [9.27, 7.686, 6.288], [7.553, 11.176, 7.578], [7.732, 6.864, 4.645], [7.011, 10.775, 3.491], [9.496, 9.242, 5.462], [8.1, 0.25, 5.431], [3.964, 0.348, 5.563], [7.686, 7.343, 8.016], [9.497, 11.109, 4.585], [8.871, 9.707, 9.272], [9.964, 6.875, 8.378], [10.424, 9.041, 7.848], [4.107, 10.082, 3.455], [0.387, 0.174, 7.69], [7.286, 0.951, 2.909], [6.629, 0.502, 0.706], [5.405, 0.8, 1.931], [3.879, 2.212, 1.967], [6.093, 2.677, 10.079], [6.113, 10.343, 10.25]], "N": [[1.486, 0.565, 1.276], [0.711, 9.745, 4.943], [0.763, 3.892, 8.754], [11.016, 5.216, 10.963], [3.638, 10.451, 0.575], [9.272, 0.782, 9.903], [9.828, 9.578, 2.877], [10.173, 0.55, 1.546], [8.588, 2.809, 0.418], [10.738, 3.649, 1.87], [4.147, 7.848, 10.78], [0.212, 8.024, 10.865], [9.43, 3.497, 9.406], [1.958, 6.107, 10.076]], "Si": [[3.837, 3.216, 9.76], [3.039, 5.671, 7.051], [7.687, 4.339, 0.738], [5.08, 10.822, 8.024], [2.386, 0.34, 9.063], [0.985, 7.895, 0.967], [2.866, 3.35, 1.906], [9.211, 10.525, 10.48], [0.088, 11.033, 0.945], [4.418, 0.352, 11.226], [10.142, 4.851, 5.111], [0.008, 9.214, 3.345], [6.203, 7.475, 8.172], [10.175, 2.239, 0.985], [5.538, 4.775, 11.007], [8.922, 3.782, 7.822], [1.747, 1.933, 0.277], [5.365, 5.659, 6.984], [5.37, 6.61, 2.664], [2.122, 5.362, 4.88], [6.954, 4.021, 6.767], [3.775, 9.511, 10.573], [3.194, 8.017, 6.17], [4.021, 5.299, 1.253], [8.478, 2.252, 10.225], [9.316, 7.903, 2.978], [4.791, 3.366, 3.64], [6.505, 1.975, 7.755], [3.291, 7.192, 3.832], [11.055, 3.757, 10.056], [2.531, 2.213, 5.991], [6.629, 4.499, 2.877], [4.692, 5.436, 4.74], [5.27, 8.979, 6.633], [0.798, 2.565, 7.576], [2.864, 6.835, 11.402], [8.928, 10.784, 1.954], [0.263, 6.535, 10.074], [9.337, 2.058, 4.516], [4.211, 2.312, 7.62], [2.268, 4.759, 9.07], [10.365, 2.899, 6.37], [5.779, 7.209, 10.499], [7.999, 3.979, 4.673], [10.974, 3.354, 3.541], [10.615, 5.311, 1.223], [1.811, 3.239, 4.005], [0.559, 9.322, 9.761], [11.012, 0.84, 9.908], [7.287, 8.44, 0.659], [0.785, 8.478, 6.297], [2.323, 10.395, 5.09], [2.46, 10.665, 1.796], [0.13, 6.618, 4.964]]}}, "run_times": ["melt and quenches on learned NEPs in LAMMPS, and an anneal on PET-MAD-S 1.6, 6 runs (116 to 122 atoms): 5,813 to 6,096 s each on 4 vCPUs (AMD EPYC).", "r²SCAN+rVV10 relaxation in VASP, 6 runs (116 to 122 atoms): 488 to 865 s each on 16 vCPUs (AMD EPYC, Intel Xeon).", "r²SCAN response to a field in VASP, 3 runs (116 to 121 atoms): 1,033 to 2,322 s each on 16 vCPUs (AMD EPYC).", "r²SCAN+rVV10 force constants in VASP, 3 runs (116 to 121 atoms): 619 to 1,128 s each on 16 vCPUs (AMD EPYC).", "r²SCAN+rVV10 elastic constants in VASP, 6 runs (116 to 122 atoms): 721 to 2,945 s each on 16 vCPUs (AMD EPYC, Intel Xeon).", "HSE06 levels in VASP, 4 runs (116 to 121 atoms): 112 to 185 s each on 16 vCPUs (AMD EPYC).", "r²SCAN optical spectrum in VASP, 4 runs (116 to 121 atoms): 398 to 1,205 s each on 16 vCPUs (AMD EPYC).", "r²SCAN response to a field in VASP, with no result: 95 s on 16 vCPUs (AMD EPYC)."]}